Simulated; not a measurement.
{"formula": "Y6PaO12", "space_group": "R-3", "property": "electric field gradients and quadrupole couplings", "method": {"name": "r²SCAN", "program": "dft", "known_error": "In our tests on 74 crystals, none a known magnet or with a U, 83 quadrupole couplings lay typically 10% from the measured ones, but small ones can be far off, and in four salts with nearly degenerate d orbitals Fe's Mössbauer splittings were mostly 1.6 to 3 times too large."}, "notes": ["The gradients are for atoms at rest. Vzz is the tensor's principal value of largest size. A coupling is the size of eQVzz/h, for the isotope's tabulated quadrupole moment Q (Stone, IAEA, INDC(NDS)-0833, 2021). A site's number counts its element's sites in the structure's order.", "Spin–orbit coupling is left out, which can move the gradients at and beside Pa. In our tests it moved some heavy elements' by next to nothing, and Bi's in Bi₂Se₃ by over half.", "The gradients are those of the magnetic state, whose order, uneven filling of the orbitals or slight distortion can give a site a gradient or an asymmetry that the structure's symmetry forbids. Where it makes a site's atoms differ, the largest is given. An NQR line leaves out the hyperfine field of that order, which would split it.", "The remaining notes are on the crystal's structure and ground state.", "Few compounds of Pa have been made, so a missing competing phase is likelier than usual.", "Without a U, r²SCAN can turn an insulating oxide or halide with moments into a metal.", "r²SCAN can give a metal moments that are too large, or that the real one lacks, and can choose the wrong order."], "caution": "Some of these results are doubtful; see the notes after them.", "values": {"sites": {"Y": {"Vzz_1e21_V_per_m2": -6.37, "asymmetry": 0.63}, "Pa": {"Vzz_1e21_V_per_m2": null}, "O1": {"Vzz_1e21_V_per_m2": -1.2, "asymmetry": 0.66, "Vzz_axis": "at 19° to its shortest bond (to Y)", "isotope": "17O", "quadrupole_coupling_size_MHz": 0.742, "highest_NQR_line_MHz": 0.208}, "O2": {"Vzz_1e21_V_per_m2": 1.17, "asymmetry": 0.58, "Vzz_axis": "at 74° to its shortest bond (to Pa)", "isotope": "17O", "quadrupole_coupling_size_MHz": 0.727, "highest_NQR_line_MHz": 0.206}}}, "structure": {"cell": {"a": 10.018, "c": 9.326}, "sites": [["Y", "18f", 0.0423, 0.2544, 0.6463], ["Pa", "3a", 0, 0, 0], ["O", "18f", 0.0332, 0.2188, 0.3969], ["O", "18f", 0.0368, 0.2054, 0.8886]], "relaxed_in": "r²SCAN", "starting_structure": "a calculated one from the Alexandria database"}, "ground_state": {"method": "r²SCAN", "program": "dft", "energy_above_hull_meV_per_atom": 51, "magnetic_order": "ferromagnetic"}, "notes_on_the_results": {"notes": ["In 10²¹ V/m², Vzz comes out as +69.0 (asymmetry 0.00) at Pa. That isn't given as a value, since the f shell may be partly filled, and this calculation can't be relied on for which of its orbitals are filled.", "By Löwdin's projections, O1's p orbital along the axis of Vzz holds 1.67 electrons, and the two across it 1.66 each on average; O2's p orbital along the axis of Vzz holds 1.63 electrons, and the two across it 1.63 each on average. These counts move charge from anions to cations, so they compare only between sites with like neighbours, and to about 0.03 electron. In our tests an imbalance of under 0.2 electron followed the gradient poorly.", "At Y, a coarser mesh of k-points may change the gradient by up to a quarter, or by 0.04 × 10²¹ V/m² where it is small.", "The remaining notes are on the crystal's structure and ground state.", "The ground state's Fermi level lies about 0.1 eV below a gap of about 3.7 eV, with 1 hole between them for every 19 atoms."]}, "run_times": {"this_property": ["r²SCAN single point with electric field gradients, 2 runs (19 atoms, spin-polarised): 79 s (800 k-points) and 1.9 min (325 k-points) on 16 vCPUs (Intel Xeon).", "r²SCAN single point (19 atoms, 325 k-points, spin-polarised): 62 s on 16 vCPUs (Intel Xeon).", "Together these used 67 vCPU-minutes."]}}